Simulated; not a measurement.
{"formula": "TlIn3F10", "space_group": "Pmma", "property": "dielectric response", "method": {"name": "r²SCAN perturbation theory, at 0 K", "program": "dft", "known_error": "In our tests against measurements, in r²SCAN, electronic permittivities of main-group and closed-shell compounds were typically 4% too high (65 crystals)."}, "notes": ["The indices and the reflectance, at normal incidence, hold well below the gap and above the vibrations, and the polarisability is by Clausius and Mossotti's relation. A single permittivity is a mean over directions, and the single index and the reflectance follow from the mean electronic permittivity. The principal indices are listed lowest first, and the birefringence is their spread.", "Tensors have x along a and y in the plane of a and b, and a Born tensor is that of the atom at its site's listed position, with a row for each direction of the field. An element's sites are numbered in the structure's order.", "The listed frequencies are harmonic, at Γ and transverse, with each degenerate set given once, and a negative one is imaginary. Stability away from Γ wasn't calculated.", "The values leave out spin–orbit coupling.", "The remaining notes are on the crystal's structure and ground state.", "Without spin–orbit coupling, the gap in r²SCAN of a halide of Tl or Pb is typically about 10% too narrow."], "caution": "Some of these results are doubtful; see the notes after them.", "structure": {"cell": {"a": 7.984, "b": 7.806, "c": 6.648}, "sites": [["Tl", "2e", 0.25, 0, 0.0098], ["In", "2b", 0, 0.5, 0], ["In", "4h", 0, 0.2302, 0.5], ["F", "2d", 0, 0.5, 0.5], ["F", "2f", 0.25, 0.5, 0.9034], ["F", "4i", 0.0425, 0, 0.3242], ["F", "4k", 0.25, 0.2181, 0.5869], ["F", "8l", 0.0608, 0.3017, 0.1948]], "relaxed_in": "r²SCAN", "starting_structure": "a calculated one from the Materials Cloud three-dimensional crystals database, as copied in the data set Massive Atomic Diversity"}, "values": {"static_permittivity": null, "electronic_permittivity": 2.55, "ionic_permittivity": null, "refractive_index": 1.6, "principal_refractive_indices": [1.594, 1.596, 1.599], "birefringence": 0.005, "reflectance_below_the_gap": 0.053, "electronic_polarisability_Å3_per_formula_unit": 16.8, "static_permittivity_tensor": null, "electronic_permittivity_tensor": [[2.54, 0, 0], [0, 2.55, 0], [0, 0, 2.56]], "born_charges_e": [{"site": "Tl", "mean": 1.64, "tensor": [[1.66, 0, 0], [0, 1.38, 0], [0, 0, 1.89]]}, {"site": "In1", "mean": 3.32, "tensor": [[3.29, 0, -0.15], [0, 3.53, 0], [0.28, 0, 3.16]]}, {"site": "In2", "mean": 3.43, "tensor": [[3.23, 0, 0.13], [0, 3.53, 0], [-0.09, 0, 3.53]]}, {"site": "F1", "mean": -1.15, "tensor": [[-0.66, 0, 0], [0, -1.95, 0], [0, 0, -0.86]]}, {"site": "F2", "mean": -1.14, "tensor": [[-1.84, 0, 0], [0, -0.81, 0], [0, 0, -0.76]]}, {"site": "F3", "mean": -1.26, "tensor": [[-1.0, 0, 0.26], [0, -1.36, 0], [0.26, 0, -1.42]]}, {"site": "F4", "mean": -1.16, "tensor": [[-1.82, 0, 0], [0, -0.75, 0.08], [0, 0.07, -0.92]]}, {"site": "F5", "mean": -1.17, "tensor": [[-0.82, 0.11, 0.08], [0.13, -1.25, 0.31], [0.03, 0.35, -1.45]]}], "infrared_active_frequencies_cm-1": [-19, 29, 37, 43, 55, 55, 74, 79, 92, 97, 125, 136, 138, 141, 154, 160, 180, 184, 185, 221, 223, 227, 254, 276, 280, 287, 306, 315, 332, 352, 383, 468, 474, 479, 488, 521, 556], "permittivity_that_each_adds": null, "other_optical_frequencies_cm-1": [17, 45, 48, 54, 68, 94, 95, 95, 112, 123, 131, 139, 144, 157, 158, 159, 161, 166, 185, 210, 229, 247, 256, 258, 265, 269, 279, 294, 302, 303, 305, 356, 392, 430, 444, 458, 460, 464, 477, 519, 530, 538, 561, 578], "highest_polar_longitudinal_frequency_cm-1": 587}, "ground_state": {"method": "r²SCAN", "program": "dft", "energy_above_hull_meV_per_atom": 0, "magnetic_order": "none"}, "notes_on_the_results": {"notes": ["The static permittivity is too unsure to count as a result. A polar vibration, at 19i cm⁻¹, is too near zero to tell whether the crystal would distort, since for such a vibration a real frequency under 23 cm⁻¹ can't be told from an imaginary one. From the electrons and the real vibrations alone, the static permittivity would be 8.54 along a, 12.8 along b and 12.9 along c, with a mean of 11.4.", "The lowest optical vibration's kinetic energy is 55% F, 32% In and 13% Tl, and the highest one's 98% F.", "By site, the lowest vibration's kinetic energy is 33% F5, 27% In1, 15% F1 and 13% Tl.", "The structure's symmetry forbids piezoelectricity."]}, "run_times": {"this_property": ["r²SCAN DFPT Γ-point phonons, permittivity and Born charges with their ground state (28 atoms, 24 k-points, further k-points of its own for the field's response): 91 s on 16 vCPUs (AMD EPYC)."]}}